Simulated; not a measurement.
{"material": "Sn(100) on TaN(10−11) (ε-TaN structure)", "family": "metal films on conducting carbides and nitrides", "design": {"metal": "Sn(100)", "substrate": "epsilon-TaN(10-11)"}, "interface": "Sn(100) on TaN(10−11) (ε-TaN structure)", "metal_structure": "β-tin", "model": "A clean film on a clean face, at 0 K. It is strained to a common cell with at least six of its atoms to a layer, and never to a smaller one or a multiple of that, even where the two lattices match, so it usually meets the face at many different sites. The work of adhesion is the work to part them, or twice the metal's surface energy if that is less. The contact angle follows from it by the Young–Dupré equation.", "method": "r²SCAN+rVV10 with PAW at 450 eV, in the DFT code. The learned potential PET-MAD searched for the face's reconstruction and the film's placing, and DFT relaxed the lowest that it found, with the ceramic's lower half held and the film's outer layers rigid. There is no dipole correction. Each material's crystal and surface energy, and an insulator's band edges, were calculated once beforehand, and aren't among this design's timed runs.", "check_against_measurements": {"summary": "The work of adhesion was compared with published wetting, mostly read at second hand (Samsonov 1980, Xiao 1996, Nicholas 1998, Frage 2002, and others). Nearly all is of liquid drops, whose works were divided by 0.78, the median ratio of the liquids' measured tensions to the calculated surface energies. Only six pairs on these crystals were scored, too few for a verdict. Changes between Ag, Cu, Co and Ni on TiN were 0.89 J/m² off, against 1.68 for predicting none. The one change of substrate was 2.7 J/m² off, against a single doubtful angle for Co on ZrN, so the least change is supported only for a change of metal. On TiN and TiC, Ag, Cu, Co and Sn came out 0.5 to 1.2 J/m² too high. Pairs that reacted in the laboratory or were disputed were left out, though some are allowed here, such as Co on TiC. The angle was not scored, and the height is unchecked. Those six are all on the rock salt structure. Two that were found later, Cu on Mo₂C and Ag on Ti₂SnC, were missed by 0.1 and 0.2 J/m². The second was calculated to wet fully, so its value is just twice silver's surface energy. The other structures are unchecked, as are films of Sb, Bi and compounds.", "properties": {"work of adhesion": {"bar": "missed, with an error in a change of 1.30 J/m² where at most 0.45 was allowed, on 4 independent changes where 8 were needed", "least_change_taken_as_resolved": "1.5 J/m²"}}}, "caution": "Some of these results are doubtful; see the notes after them.", "work_of_adhesion_J_per_m2": 1.19, "work_to_part_J_per_m2": 1.78, "work_to_part_before_sides_relax_J_per_m2": 2.15, "work_to_part_by_PET_MAD_J_per_m2": 1.24, "contact_angle_degrees": 0, "metal_surface_energy_J_per_m2": 0.59, "ceramic_surface_energy_mean_of_both_faces_J_per_m2": 2.94, "first_layer_above_highest_ceramic_atom_angstrom": 1.94, "first_layer_to_nearest_ceramic_atom": {"Sn–N": {"least_angstrom": 2.24, "mean_angstrom": 2.91}, "Sn–Ta": {"least_angstrom": 2.86, "mean_angstrom": 3.01}}, "in_the_top_angstrom_of_a_cell_of_the_bare_face": "2 N and 2 Ta", "area_angstrom2": 111.1, "film_principal_strains": [0.0597, -0.0564], "angle_as_laid_between_film_shortest_in_plane_bond_and_face_shortest_repeat_degrees": 34.5, "k_mesh": [3, 2, 1], "crystals": ["TaN is indexed in P-62m, with a = 5.189 Å, c = 2.904 Å, as DFT relaxed it. It started from the Crystallography Open Database's entry 2106407, which PET-MAD relaxed first."], "structure_relaxed_by_PET_MAD": {"cell_angstrom": [[-8.21, 4.669, 0.0], [-7.365, -9.338, 0.0], [0.0, 0.0, 31.108]], "elements": ["N", "N", "N", "N", "Ta", "Ta", "Ta", "Ta", "Ta", "Ta", "Ta", "Ta", "N", "N", "N", "N", "Ta", "Ta", "Ta", "Ta", "N", "N", "N", "N", "N", "N", "N", "N", "Ta", "Ta", "Ta", "Ta", "Ta", "Ta", "Ta", "Ta", "N", "N", "N", "N", "Ta", "Ta", "Ta", "Ta", "N", "N", "N", "N", "N", "N", "N", "N", "Ta", "Ta", "Ta", "Ta", "Ta", "Ta", "Ta", "Ta", "N", "N", "N", "N", "Ta", "Ta", "Ta", "Ta", "N", "N", "N", "N", "N", "N", "N", "N", "Ta", "Ta", "Ta", "Ta", "Ta", "Ta", "Ta", "Ta", "N", "N", "N", "N", "Ta", "Ta", "Ta", "Ta", "N", "N", "N", "N", "Sn", "Sn", "Sn", "Sn", "Sn", "Sn", "Sn", "Sn", "Sn", "Sn", "Sn", "Sn", "Sn", "Sn", "Sn", "Sn", "Sn", "Sn", "Sn", "Sn", "Sn", "Sn", "Sn", "Sn", "Sn", "Sn", "Sn", "Sn", "Sn", "Sn", "Sn", "Sn", "Sn", "Sn", "Sn", "Sn", "Sn", "Sn", "Sn", "Sn", "Sn", "Sn", "Sn", "Sn", "Sn", "Sn", "Sn", "Sn"], "positions_angstrom": [[-9.774, -2.95, 5.5], [-7.51, -7.619, 5.5], [-6.091, 1.719, 5.5], [-3.827, -2.95, 5.5], [-5.712, -2.812, 6.058], [-11.659, -2.812, 6.058], [-9.395, -7.481, 6.058], [-7.976, 1.857, 6.058], [-8.869, -1.421, 6.386], [-6.605, -6.09, 6.386], [-12.552, -6.09, 6.386], [-2.923, -1.421, 6.386], [-7.35, -4.224, 6.328], [-13.296, -4.224, 6.328], [-3.667, 0.445, 6.328], [-9.614, 0.445, 6.328], [-9.414, -4.6, 6.712], [-15.36, -4.6, 6.712], [-5.731, 0.069, 6.712], [-11.678, 0.069, 6.712], [-7.045, -1.648, 7.314], [-12.992, -1.648, 7.314], [-10.728, -6.317, 7.314], [-9.309, 3.021, 7.314], [-5.132, -3.621, 7.854], [-11.078, -3.621, 7.854], [-8.814, -8.29, 7.854], [-7.396, 1.048, 7.854], [-7.23, -3.505, 8.384], [-13.176, -3.505, 8.384], [-3.547, 1.164, 8.384], [-9.494, 1.164, 8.384], [-10.199, -2.048, 8.793], [-7.935, -6.717, 8.793], [-6.516, 2.621, 8.793], [-4.252, -2.048, 8.793], [-11.096, -0.227, 8.791], [-8.832, -4.896, 8.791], [-14.778, -4.896, 8.791], [-5.149, -0.227, 8.791], [-7.224, -0.623, 9.193], [-4.96, -5.292, 9.193], [-10.907, -5.292, 9.193], [-1.278, -0.623, 9.193], [-8.424, -2.334, 9.752], [-6.16, -7.003, 9.752], [-4.741, 2.336, 9.752], [-2.477, -2.334, 9.752], [-6.558, -4.302, 10.288], [-12.503, -4.301, 10.289], [-2.87, 0.371, 10.291], [-8.817, 0.373, 10.296], [-8.647, -4.19, 10.855], [-14.589, -4.192, 10.856], [-4.956, 0.478, 10.853], [-10.905, 0.478, 10.858], [-5.688, -2.754, 11.272], [-11.641, -2.75, 11.278], [-9.37, -7.418, 11.279], [-7.945, 1.92, 11.277], [-6.55, -0.921, 11.252], [-12.498, -0.919, 11.258], [-10.234, -5.589, 11.257], [-8.814, 3.747, 11.258], [-8.647, -1.307, 11.656], [-6.383, -5.976, 11.65], [-12.325, -5.978, 11.648], [-2.694, -1.307, 11.647], [-9.86, -3.005, 12.205], [-7.591, -7.679, 12.206], [-6.164, 1.658, 12.199], [-3.904, -3.008, 12.194], [-10.214, -0.262, 12.782], [-7.965, -4.954, 12.759], [-13.906, -4.962, 12.766], [-4.272, -0.287, 12.766], [-6.417, -0.236, 13.291], [-4.161, -4.882, 13.317], [-10.111, -4.886, 13.312], [-0.475, -0.23, 13.309], [-7.062, -3.371, 13.691], [-13.035, -3.365, 13.702], [-3.389, 1.295, 13.727], [-9.312, 1.308, 13.744], [-7.97, -1.61, 13.654], [-5.72, -6.254, 13.648], [-11.652, -6.261, 13.648], [-2.028, -1.595, 13.651], [-10.069, -1.967, 14.085], [-7.785, -6.64, 14.085], [-6.34, 2.682, 14.083], [-4.087, -1.984, 14.068], [-5.278, -3.599, 14.549], [-11.244, -3.616, 14.542], [-8.947, -8.302, 14.554], [-7.494, 1.013, 14.549], [-8.669, -2.06, 16.658], [-11.517, -0.642, 16.364], [-14.75, -5.323, 16.456], [-14.158, 1.003, 16.689], [-17.427, -3.884, 16.72], [-20.172, -2.299, 16.617], [-10.263, 2.118, 16.638], [-12.907, 3.916, 16.57], [-14.415, -2.191, 16.636], [-15.64, 5.39, 16.709], [-17.16, -0.54, 16.394], [-11.682, -3.829, 16.71], [-7.39, 0.563, 19.876], [-10.156, 2.14, 19.639], [-12.023, -3.625, 19.79], [-12.838, 3.717, 19.613], [-14.741, -2.053, 19.597], [-17.467, -0.547, 19.614], [-9.035, -2.052, 19.599], [-11.77, -0.483, 19.679], [-14.456, -5.64, 19.583], [-14.506, 1.127, 19.836], [-17.149, -4.079, 19.806], [-19.93, -2.5, 19.623], [-9.778, -1.526, 22.675], [-12.515, 0.03, 22.675], [-14.829, -5.417, 22.675], [-15.252, 1.586, 22.675], [-17.566, -3.861, 22.675], [-20.302, -2.305, 22.675], [-9.305, 1.586, 22.675], [-12.042, 3.143, 22.675], [-14.356, -2.304, 22.675], [-14.779, 4.699, 22.675], [-17.093, -0.748, 22.675], [-11.619, -3.861, 22.675], [-7.252, 0.419, 25.608], [-9.989, 1.975, 25.608], [-12.303, -3.472, 25.608], [-12.726, 3.532, 25.608], [-15.04, -1.916, 25.608], [-17.777, -0.359, 25.608], [-9.094, -1.915, 25.608], [-11.83, -0.359, 25.608], [-14.145, -5.806, 25.608], [-14.567, 1.197, 25.608], [-16.881, -4.25, 25.608], [-19.618, -2.694, 25.608]]}, "structure_relaxed_by_DFT": {"cell_angstrom": [[-8.21, 4.669, 0.0], [-7.365, -9.338, 0.0], [0.0, 0.0, 31.108]], "elements": ["N", "N", "N", "N", "Ta", "Ta", "Ta", "Ta", "Ta", "Ta", "Ta", "Ta", "N", "N", "N", "N", "Ta", "Ta", "Ta", "Ta", "N", "N", "N", "N", "N", "N", "N", "N", "Ta", "Ta", "Ta", "Ta", "Ta", "Ta", "Ta", "Ta", "N", "N", "N", "N", "Ta", "Ta", "Ta", "Ta", "N", "N", "N", "N", "N", "N", "N", "N", "Ta", "Ta", "Ta", "Ta", "Ta", "Ta", "Ta", "Ta", "N", "N", "N", "N", "Ta", "Ta", "Ta", "Ta", "N", "N", "N", "N", "N", "N", "N", "N", "Ta", "Ta", "Ta", "Ta", "Ta", "Ta", "Ta", "Ta", "N", "N", "N", "N", "Ta", "Ta", "Ta", "Ta", "N", "N", "N", "N", "Sn", "Sn", "Sn", "Sn", "Sn", "Sn", "Sn", "Sn", "Sn", "Sn", "Sn", "Sn", "Sn", "Sn", "Sn", "Sn", "Sn", "Sn", "Sn", "Sn", "Sn", "Sn", "Sn", "Sn", "Sn", "Sn", "Sn", "Sn", "Sn", "Sn", "Sn", "Sn", "Sn", "Sn", "Sn", "Sn", "Sn", "Sn", "Sn", "Sn", "Sn", "Sn", "Sn", "Sn", "Sn", "Sn", "Sn", "Sn"], "positions_angstrom": [[-9.774, -2.95, 5.5], [-7.51, -7.619, 5.5], [-6.091, 1.719, 5.5], [-3.827, -2.95, 5.5], [-5.712, -2.812, 6.058], [-11.659, -2.812, 6.058], [-9.395, -7.481, 6.058], [-7.976, 1.857, 6.058], [-8.869, -1.421, 6.386], [-6.605, -6.09, 6.386], [-12.552, -6.09, 6.386], [-2.923, -1.421, 6.386], [-7.35, -4.224, 6.328], [-13.296, -4.224, 6.328], [-3.667, 0.445, 6.328], [-9.614, 0.445, 6.328], [-9.414, -4.6, 6.712], [-15.36, -4.6, 6.712], [-5.731, 0.069, 6.712], [-11.678, 0.069, 6.712], [-7.045, -1.648, 7.314], [-12.992, -1.648, 7.314], [-10.728, -6.317, 7.314], [-9.309, 3.021, 7.314], [-5.132, -3.621, 7.854], [-11.078, -3.621, 7.854], [-8.814, -8.29, 7.854], [-7.396, 1.048, 7.854], [-7.23, -3.505, 8.384], [-13.176, -3.505, 8.384], [-3.547, 1.164, 8.384], [-9.494, 1.164, 8.384], [-10.199, -2.048, 8.793], [-7.935, -6.717, 8.793], [-6.516, 2.621, 8.793], [-4.252, -2.048, 8.793], [-11.096, -0.227, 8.791], [-8.832, -4.896, 8.791], [-14.778, -4.896, 8.791], [-5.149, -0.227, 8.791], [-7.224, -0.623, 9.193], [-4.96, -5.292, 9.193], [-10.907, -5.292, 9.193], [-1.278, -0.623, 9.193], [-8.424, -2.334, 9.752], [-6.16, -7.003, 9.752], [-4.741, 2.336, 9.752], [-2.477, -2.334, 9.752], [-6.556, -4.302, 10.278], [-12.502, -4.307, 10.277], [-2.872, 0.363, 10.279], [-8.82, 0.366, 10.277], [-8.642, -4.192, 10.838], [-14.584, -4.196, 10.839], [-4.958, 0.475, 10.843], [-10.908, 0.478, 10.842], [-5.672, -2.744, 11.241], [-11.622, -2.743, 11.233], [-9.351, -7.417, 11.238], [-7.93, 1.921, 11.239], [-6.562, -0.913, 11.231], [-12.511, -0.912, 11.225], [-10.241, -5.586, 11.222], [-8.82, 3.753, 11.225], [-8.656, -1.301, 11.639], [-6.396, -5.973, 11.639], [-12.334, -5.978, 11.639], [-2.703, -1.306, 11.64], [-9.845, -3.02, 12.173], [-7.578, -7.696, 12.184], [-6.158, 1.642, 12.191], [-3.895, -3.02, 12.186], [-10.234, -0.284, 12.758], [-7.963, -4.953, 12.749], [-13.9, -4.96, 12.749], [-4.274, -0.289, 12.752], [-6.423, -0.234, 13.28], [-4.172, -4.897, 13.275], [-10.104, -4.896, 13.26], [-0.466, -0.228, 13.267], [-7.061, -3.373, 13.673], [-13.01, -3.371, 13.67], [-3.365, 1.286, 13.677], [-9.3, 1.292, 13.662], [-7.987, -1.596, 13.603], [-5.727, -6.261, 13.598], [-11.64, -6.269, 13.599], [-2.001, -1.605, 13.599], [-10.07, -2.021, 14.058], [-7.782, -6.676, 14.083], [-6.324, 2.672, 14.091], [-4.076, -2.003, 14.085], [-5.234, -3.668, 14.486], [-11.181, -3.682, 14.474], [-8.901, -8.352, 14.508], [-7.483, 1.007, 14.508], [-8.786, -2.627, 16.54], [-11.835, -1.254, 16.407], [-15.242, -5.786, 16.44], [-14.44, 0.295, 16.46], [-18.014, -4.696, 16.33], [-20.415, -2.968, 16.493], [-10.903, 1.585, 16.46], [-13.93, 3.416, 16.423], [-14.669, -2.807, 16.554], [-16.371, 5.083, 16.556], [-17.583, -1.024, 16.388], [-12.15, -4.587, 16.351], [-7.909, 0.299, 19.655], [-10.686, 1.852, 19.413], [-12.376, -4.003, 19.412], [-13.358, 3.379, 19.408], [-15.179, -2.399, 19.408], [-17.882, -0.874, 19.403], [-9.003, -2.533, 19.44], [-11.71, -1.063, 19.422], [-14.528, -6.109, 19.364], [-14.478, 0.552, 19.567], [-17.305, -4.547, 19.409], [-20.013, -2.982, 19.398], [-9.995, -1.979, 22.372], [-12.732, -0.422, 22.372], [-15.046, -5.87, 22.372], [-15.468, 1.134, 22.372], [-17.782, -4.313, 22.372], [-20.519, -2.757, 22.372], [-9.522, 1.134, 22.372], [-12.259, 2.69, 22.372], [-14.573, -2.757, 22.372], [-14.996, 4.247, 22.372], [-17.31, -1.2, 22.372], [-11.836, -4.313, 22.372], [-7.469, -0.033, 25.305], [-10.206, 1.523, 25.305], [-12.52, -3.924, 25.305], [-12.943, 3.08, 25.305], [-15.257, -2.368, 25.305], [-17.994, -0.811, 25.305], [-9.31, -2.368, 25.305], [-12.047, -0.811, 25.305], [-14.361, -6.258, 25.305], [-14.784, 0.745, 25.305], [-17.098, -4.702, 25.305], [-19.835, -3.146, 25.305]]}, "work_of_adhesion_is_capped": "The calculated work to part is larger than the metal's own work of cohesion, so the work of adhesion is the latter. The work to part is the interface's, and a margin of under about 0.1 J/m² doesn't settle which would break first.", "notes_on_the_results": {"warnings": ["The first layer's atoms have moved sideways against one another by 1.1 Å in rms, so that layer has turned or rearranged under the rest of the film, and the results are for that structure. In PET-MAD this placing takes 1.24 J/m² to part, against a median of 1.22 for all 16."]}, "run_times": ["search of a film's placings with PET-MAD (144 atoms): 118 s on 16 vCPUs (AMD EPYC).", "r²SCAN+rVV10 relaxation of a slab, 5 runs (48 to 144 atoms): 92 to 1,691 s each on 16 vCPUs (AMD EPYC, Intel Xeon)."]}